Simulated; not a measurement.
{"formula": "Ba2Sr5Zn", "space_group": "Pbam", "property": "plasma frequency and Fermi velocity", "method": {"name": "r²SCAN", "program": "The DFT code and BoltzTraP2 26.3.1", "known_error": "In our tests on 28 metals, its plasma frequencies missed the measured ones by 13% in the median and were mostly too high, most of all in the magnets Fe and FeSn, at 1.7 and 2.6 times the measured."}, "notes": ["BoltzTraP2 interpolated the bands from 330 irreducible k-points. The sums over the Fermi surface are at 300 K, without spin–orbit coupling. The plasma frequency is Drude's, unscreened. All electrons are taken to have one mean free path λ, which isn't calculated. Correlations that make electrons heavier are left out.", "These are the figures of the magnetic order that is given, and can change much with that order.", "The remaining notes are on the crystal's structure and ground state.", "r²SCAN can give a metal moments that are too large, or that the real one lacks, and can choose the wrong order."], "structure": {"cell": {"a": 10.414, "b": 18.832, "c": 4.213}, "sites": [["Ba", "4g", 0.1907, 0.3932, 0], ["Sr", "2b", 0, 0, 0.5], ["Sr", "4g", 0.1843, 0.606, 0], ["Sr", "4h", 0.0043, 0.2194, 0.5], ["Zn", "2d", 0, 0.5, 0.5]], "relaxed_in": "r²SCAN", "starting_structure": "a calculated one from the Alexandria database"}, "values": {"plasma_frequency_eV": 1.52, "rms_fermi_velocity_1e5_m_per_s": 2.56, "resistivity_times_mean_free_path_1e-16_ohm_m2": 61.6, "lowest_plasma_frequency_eV": 1.03, "highest_plasma_frequency_eV": 1.76, "resistivity_times_mean_free_path_along_best_axis_1e-16_ohm_m2": 44.2, "resistivity_times_mean_free_path_along_worst_axis_1e-16_ohm_m2": 121, "spin_polarisation_of_current_percent": -20}, "ground_state": {"method": "r²SCAN", "program": "dft", "energy_above_hull_meV_per_atom": 25, "magnetic_order": "ferromagnetic"}, "notes_on_the_results": {"notes": ["The plasma frequency is 1.76 eV along c, 1.65 along a and 1.03 along b, with a root mean square of 1.52.", "The resistivity times λ is 44.2 × 10⁻¹⁶ Ω m² along c, 56.1 along a and 121 along b, with a harmonic mean of 61.6.", "The mean plasma frequency is 0.96 eV for the majority spin and 1.17 eV for the minority spin, which add in squares. In these sums the two spins have 0.22 and 0.47 states per eV and atom, with root-mean-square velocities of 2.87 and 2.40 × 10⁵ m/s. With one relaxation time, the current's spin polarisation is 20%, in favour of the minority spin."]}, "run_times": {"this_property": ["r²SCAN single point with band energies, 7 runs (16 atoms, 108 k-points, spin-polarised): from 82 s (bands at 28 k-points) to 3.5 min (bands at 320 k-points) on 16 vCPUs (AMD EPYC), summing to 16 min.", "BoltzTraP2, band interpolation and Boltzmann transport, 4 runs (16 atoms): from 3 s (28 bands, 28 irreducible k-points) to 4 s (30 bands, 330 irreducible k-points) on 4 vCPUs (Intel Xeon), summing to 13 s.", "Together these used 4.3 vCPU-hours."]}}